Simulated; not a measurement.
{"formula": "Y4Mg3Ni2", "space_group": "P2/m", "property": "electric field gradients and quadrupole couplings", "method": {"name": "r²SCAN", "program": "our DFT code", "known_error": "In our tests on 74 crystals, 83 quadrupole couplings of various elements lay typically 10% from the measured ones, and within 25% four times in five, though small ones can be far off."}, "notes": ["The gradients are for atoms at rest. Vzz is the tensor's principal value of largest size. A coupling is the size of eQVzz/h, for the isotope's tabulated quadrupole moment Q (Stone, IAEA, INDC(NDS)-0833, 2021). A site's number counts its element's sites in the structure's order.", "The gradient at Ni is less sure than the known error says. In our repeats of gradients over 0.3 × 10²¹ V/m² that passed our other checks, our DFT code's and VASP's sizes differed by over a quarter at 17 of 48 sites of Ni and 12 of 44 of Ir, against 4% of all others."], "caution": "Some of these results are doubtful; see the notes after them.", "values": {"sites": {"Y1": {"Vzz_1e21_V_per_m2": 1.91, "asymmetry": 0.72}, "Y2": {"Vzz_1e21_V_per_m2": 1.29, "asymmetry": 0.19}, "Mg1": {"Vzz_1e21_V_per_m2": -0.99, "asymmetry": 0.51, "Vzz_axis": "towards a neighbouring Ni", "isotope": "25Mg", "quadrupole_coupling_size_MHz": 4.78, "highest_NQR_line_MHz": 1.37}, "Mg2": {"Vzz_1e21_V_per_m2": -0.75, "asymmetry": 0.64, "Vzz_axis": "towards a neighbouring Ni", "isotope": "25Mg", "quadrupole_coupling_size_MHz": 3.59, "highest_NQR_line_MHz": 1.01}, "Ni": {"Vzz_1e21_V_per_m2": 5.11, "asymmetry": 0.69, "isotope": "61Ni", "quadrupole_coupling_size_MHz": 20.0, "highest_NQR_line_MHz": 10.8}}}, "structure": {"cell": {"a": 7.494, "b": 3.622, "c": 8.4, "beta": 108.3}, "sites": [["Y", "2m", 0.0907, 0, 0.7228], ["Y", "2m", 0.3934, 0, 0.1735], ["Mg", "1b", 0, 0.5, 0], ["Mg", "2n", 0.2954, 0.5, 0.5011], ["Ni", "2n", 0.3452, 0.5, 0.8928]], "relaxed_in": "r²SCAN", "starting_structure": "a calculated one, made by putting other elements into a structure from the Materials Project or the Crystallography Open Database and relaxing it with the learned potential PET-OMat"}, "ground_state": {"method": "r²SCAN", "program": "our DFT code", "energy_above_hull_meV_per_atom": 0, "magnetic_order": "none"}, "notes_on_the_results": {"notes": ["At Y1, Y2 and Ni, a coarser mesh of k-points may change the gradient by up to a quarter, or by 0.04 × 10²¹ V/m² where it is small."]}, "run_times": {"this_property": ["Our DFT code, r²SCAN single point with electric field gradients, 2 runs (9 atoms): 19 s (840 k-points) and 38 s (1,820 k-points) on 16 vCPUs (AMD EPYC)."]}}